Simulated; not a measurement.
{"formula": "CaAg2Au4Ga", "space_group": "R-3m", "property": "relaxed structure and formation energy", "method": {"name": "r²SCAN", "program": "dft", "known_error": "On alloys and other crystals with few anions or none in our tests, it missed measured formation enthalpies by 0.05 eV per atom and volumes by 1.5% on average. Its competing phases and elements may have used any of our builds. Put on one zero, their energies agreed within 0.13 meV per atom in nine of ten, but about one magnetic run in fifty ended in another state."}, "notes": ["A learned potential took the relaxation's first steps, and DFT finished it. No distortion of lower symmetry was looked for, except any that an order of spins or orbitals brings, so the crystal may be unstable against one.", "The values with spin–orbit coupling rest on a further run, with no atom moved. All the others leave it out.", "The hull is built from a list of measured and predicted phases of these elements, in the same method. Most of those were relaxed by a learned potential and then loosely by DFT, which in a few left the potential's cell as it was.", "In our tests the cohesive energies of 22 transition metals missed by 0.4 eV per atom on average, and a compound carries its elements' errors in proportion.", "The states at the Fermi level are averaged over about 0.1 eV.", "A label such as Au1 counts that element's sites, in the structure's order.", "The formation energy is relative to fcc Ca, fcc Ag, fcc Au and α-Ga.", "Our list of phases has no other structure of this formula, so none was compared."], "structure": {"cell": {"a": 4.749, "c": 22.813}, "sites": [["Ca", "3a", 0, 0, 0], ["Ag", "6c", 0, 0, 0.259], ["Au", "6c", 0, 0, 0.1346], ["Au", "6c", 0, 0, 0.3884], ["Ga", "3b", 0, 0, 0.5]], "relaxed_in": "r²SCAN", "before_relaxation": {"source": "a calculated one from the Alexandria database", "space_group": "R-3m", "cell": {"a": 4.817, "c": 22.954}, "sites": [["Ca", "3a", 0, 0, 0], ["Ag", "6c", 0, 0, 0.2586], ["Au", "6c", 0, 0, 0.1344], ["Au", "6c", 0, 0, 0.3871], ["Ga", "3b", 0, 0, 0.5]]}}, "values": {"formation_energy_eV_per_atom": -0.291, "energy_above_hull_meV_per_atom": 118, "cohesive_energy_eV_per_atom": 3.33, "band_gap_eV": 0.0, "states_at_fermi_level_per_eV_per_atom": 0.25, "unenhanced_sommerfeld_coefficient_mJ_per_K2_per_mol_of_atoms": 0.59, "density_g_per_cm3": 12.45, "volume_Å3_per_atom": 18.56, "magnetic_order": "none", "formation_energy_with_spin_orbit_eV_per_atom": -0.288, "band_gap_with_spin_orbit_eV": 0.0, "states_at_fermi_level_with_spin_orbit_per_eV_per_atom": 0.25, "dimensions_of_bonding": 3, "is_polar": false, "nearest_neighbours_Å": {"Au–Ga": 2.55, "Ag–Au": 2.78, "Ca–Au": 3.02}, "neighbours": {"Ca": "8 Au (6 at 3.02 and 2 at 3.07 Å) and 6 Ag at 3.22 Å", "Ag": "8 Au at 2.78 to 3.07 Å and 3 Ca at 3.22 Å", "Au1": "4 Ag (1 at 2.84 and 3 at 3.07 Å), 3 Ga at 2.84 Å, 1 Ca at 3.07 Å and 6 Au (3 at 3.11 and 3 at 3.29 Å)", "Au2": "1 Ga at 2.55 Å, 4 Ag (3 at 2.78 and 1 at 2.95 Å), 3 Ca at 3.02 Å and 3 Au at 3.29 Å", "Ga": "8 Au (2 at 2.55 and 6 at 2.84 Å) [cube]"}, "shortest_distances_of_other_pairs_Å": {"Ag–Ga": 3.46}, "lowest_mixture_of_other_formulas": [{"formula": "CaAu3Ga", "space_group": "Pa-3", "share_of_atoms": 0.625, "formation_energy_eV_per_atom": -0.614, "structure_is_from": "the Materials Project"}, {"formula": "Ag3Au", "space_group": "Pm-3m", "share_of_atoms": 0.2, "formation_energy_eV_per_atom": -0.059, "structure_is_from": "the Materials Project"}, {"formula": "Ag4Au3", "space_group": "Immm", "share_of_atoms": 0.175, "formation_energy_eV_per_atom": -0.074, "structure_is_from": "Alexandria"}], "energy_above_that_mixture_meV_per_atom": 118}, "notes_on_the_results": {"notes": ["No lower state came from starting with parallel spins."]}, "run_times": {"relaxation_and_ground_state": ["The learned potential PET-MAD, first guess at the structure, which DFT may not use (8 atoms): 10 s on 4 vCPUs (AMD EPYC).", "r²SCAN single point, 5 runs (8 atoms): from 8 s (256 k-points, light settings) to 20 s (784 k-points) on 4 vCPUs (Intel Xeon), summing to 73 s.", "r²SCAN relaxation (8 atoms, 256 k-points, 5 steps): 23 s on 4 vCPUs (Intel Xeon).", "r²SCAN single point with band energies (8 atoms, 338 k-points, bands at 154 k-points): 7 s on 16 vCPUs (AMD EPYC).", "r²SCAN single point with density of states (8 atoms, 108 k-points, 864-point k-mesh for the density of states): 14 s on 4 vCPUs (Intel Xeon).", "r²SCAN+SOC single point with density of states (8 atoms, 108 k-points, 864-point k-mesh for the density of states): 26 s on 16 vCPUs (Intel Xeon).", "Together these used 17 vCPU-minutes."]}}